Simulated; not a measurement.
{"subject": "A step of wet etching: the Si–C bond of SiF₃–CH₂SiH₃, attacked in water by OH⁻, with 3 further water molecules", "context": "The cluster is a free molecule that stands for one site of SiC or SiCO, with no lattice to hold it. The etchant is met in TMAH, KOH and ammonia baths. Clusters and etchants are crossed systematically, so this needn't be a workable etch, and one step's rate isn't a film's etch rate.", "cluster_smiles": "F[Si:1](F)(F)[CH2:2][SiH3]", "etchant_smiles": "[OH-:3]", "numbered_atoms": "1 is the centre, 2 leaves it, and 3 or an atom like it attacks. Protons on N, O, S and halogens are free to move, so the names are of the starting forms.", "total_charge": -1, "method": {"search": "A learned potential (OrbMol-v2), with a correction for the solvent that we fitted to DFT, searched at random for the complexes, intermediates and saddles, with protons passing directly or by way of the other molecules. It kept only paths on which the named etchant breaks the named bond, though a water may bind the centre too, and which leave the cluster's other bonds whole. So an attack by another of the molecules, on another bond or on a capping group may be faster. Most of that search ran on a quicker network that we taught to copy the potential, which then refined the lowest. All structures are closed shells, so no path by way of radicals, or of the solid's own electrons and holes, was searched.", "structures_and_vibrations": "B3LYP-D4 in PySCF, in a C-PCM continuum of water with SMD's radii (but at least 2 Å for metals), then converged the lowest candidates, followed each saddle downhill to both its ends by relaxations in short steps, and gave the vibrations, by differences of its forces. Its basis is def2-SVP on H to F, and def2-TZVP on heavier atoms without the main groups' f functions, with diffuse functions on N, chalcogens and halogens. Every structure, vibration and energy here is from DFT or beyond. ", "energies": "Final energies are single points by PySCF, in the def2-TZVPD basis with density fitting, in SMD's continuum of water at 25 °C, with SMD18's radii for Br and I and at least 2 Å for each metal. Elements past Kr have def2's scalar-relativistic core potentials, and there is no other relativity, no spin–orbit coupling and no counterpoise correction. The second continuum is C-PCM, with 1.2 times the van der Waals radii (1.32 Å for H, and at least 2.4 Å for metals) and no surface tensions. The values in a vacuum are on the same structures. There most ions with two or more negative charges don't bind their last electrons, which only the basis holds in. CCSD(T) is a composite estimate of its basis limit in a vacuum, with ωB97M-V's solvation energy added: Hartree–Fock in quadruple zeta, MP2's correlation extrapolated from triple and quadruple zeta (both by PySCF), and Psi4's DLPNO-CCSD(T) less its local MP2 in triple zeta, with its normal cut-offs, but for a tight one on pairs and looser ones on triples. The bases are jun-cc-pV(n+d)Z for H, B to F and Al to Cl, cc-pwCVnZ for the d block, and aug-cc-pwCVnZ less its highest diffuse shell for the heavier p block, with core potentials from Cu on. The d block's outer cores and the heavier p block's d shells are correlated, and other cores are frozen. On 14 small reactions of ours, the local approximation was 0.014 eV (0.6% of their mean size) from canonical CCSD(T) on average, and at most 0.04 eV (3%), and bound every complex a little too weakly.", "charges_and_bond_orders": "Charges, Wiberg's bond orders (both in intrinsic atomic orbitals) and frontier levels are ωB97M-V's in SMD. Atoms are numbered by their lines in that point's own structure, and angles are in degrees.", "free_energies": "A free energy adds to each method's energy the zero-point and thermal terms of a rigid rotor and harmonic oscillator, with Grimme's free-rotor entropy for soft modes, at 1 mol/L. Each state is the lowest arrangement that was found for it, with no symmetry number or entropy of conformers, so values are for one bond. Changes of conformer and of hydrogen bonds, the moves of protons away from an intermediate's centre or within the reactants' and products' complexes, and a metal's uptake of water are all taken to be fast.", "barriers_and_rates": "The barrier is the largest rise in free energy along the path, from the separate reactants, their complex, or any intermediate that is reached before that rise's top. B3LYP-D4, with estimated thermal terms, judges which minima off the path are so reached. But where such a minimum seemed deep enough to raise the barrier, and its way in lay within about 30 kJ/mol of that top, ωB97M-V at 25 °C settles it for all methods. Every method's barrier is along the path that is lowest by ωB97M-V, which needn't be its own lowest. Rates are Eyring's, with no tunnelling or recrossing. The continuum is that of pure water at 25 °C at every temperature, which is a rough stand-in for a hot or concentrated bath, and its own entropy is counted in the energy. Bringing molecules together costs a gas's entropy here, so a barrier from the separate reactants probably grows too fast with temperature, by roughly 15 kJ/mol in 100 K, and these rates give no reliable activation energy."}, "known_errors": "These calculations missed their check against measurements, in every method. On 31 measured rates of molecules in water, ωB97M-V's barriers are 13 kJ/mol (17%) off on average, which is over a hundredfold in rate. It orders 49 of 53 clearly different pairs of molecules' rates rightly, but its differences are about as far off as the measured ones are large. Against 19 etch rates of Si, Ge and their compounds, each taken as one site's barrier, it's 27 kJ/mol (30%) off, and orders only 16 of 21 clear pairs rightly, so it doesn't predict selectivities. Its 22 activation energies are 30 kJ/mol (51%) too low on average. No molecule tested an oxidation, fluoride's attack on Si, or any bond of Si or Ge but Si–O, and nothing tested HfO₂, ZrO₂, a low-k film or any III–V compound but AlN. Water's own path also runs in such a bath, so a barrier above water's doesn't mean that this etchant slows the step. In our own tests, three new searches in place of the one, with an earlier and less thorough way of following them up, moved 102 barriers by 4 kJ/mol (6%) on average, 13 of them by over 10, and by at most 26. Converging and vibrating the structures again in a triple-zeta basis on every atom moved 21 smaller cases' barriers by 1.2 kJ/mol (1.4%) on average, and by at most 4. The forces leave out the grid's response. Adding it, on a finer grid, moved 34 structures' free energies by 0.3 kJ/mol on average (0.4% of a typical barrier), and by at most 3.", "separate_reactants": {"about": "The zero of every level is the cluster alone at 1 mol/L, and the etchant together with its waters at 1 mol/L, each in the continuum.", "cluster": {"centre": "Si2", "centre's_charge": 2.04, "centre's_neighbours": [{"atoms": "Si2–C5", "group": "CH₂(Si), which leaves", "length_ang": 1.812, "bond_order": 0.83, "charge": -1.17}, {"atoms": "Si2–F1", "group": "F", "length_ang": 1.598, "bond_order": 0.65, "charge": -0.57, "hydrogen_bonds_accepted": 0, "angle_from_the_leaving_atom": 113}, {"atoms": "Si2–F3", "group": "F", "length_ang": 1.598, "bond_order": 0.65, "charge": -0.57, "hydrogen_bonds_accepted": 0, "angle_from_the_leaving_atom": 113}, {"atoms": "Si2–F4", "group": "F", "length_ang": 1.598, "bond_order": 0.66, "charge": -0.57, "hydrogen_bonds_accepted": 0, "angle_from_the_leaving_atom": 114}], "highest_filled_eV": -11.621, "lowest_empty_eV": 0.844}, "etchant_with_its_waters": {"molecules": "OH⁻ + 3 H₂O", "highest_filled_eV": -9.85}}, "mechanism": "associative: the centre takes a new group, and the bond breaks afterwards", "lowest_path_found": [{"point": "the reactants' complex", "molecules": "Si₂CH₅F₃ + OH⁻ + 3 H₂O", "free_energy_at_25_C_kJ_per_mol": {"ωB97M-V": 29.9, "PBE0-D3(BJ)": 31.3, "r²SCAN-D4": 27.1, "LC-ωPBE-D3(BJ)": 32.1, "CCSD(T)": 32.2, "ωB97M-V in C-PCM": 38.1}, "energy_without_thermal_terms_by_ωB97M-V_kJ_per_mol": -21.6, "centre": "Si2", "centre's_charge": 2.02, "centre's_neighbours": [{"atoms": "Si2–C5", "group": "CH₂(Si), which leaves", "length_ang": 1.81, "bond_order": 0.84, "charge": -1.16}, {"atoms": "Si2–F1", "group": "F", "length_ang": 1.597, "bond_order": 0.66, "charge": -0.56, "hydrogen_bonds_accepted": 0, "angle_from_the_leaving_atom": 115}, {"atoms": "Si2–F3", "group": "F", "length_ang": 1.598, "bond_order": 0.65, "charge": -0.57, "hydrogen_bonds_accepted": 0, "angle_from_the_leaving_atom": 113}, {"atoms": "Si2–F4", "group": "F", "length_ang": 1.599, "bond_order": 0.65, "charge": -0.57, "hydrogen_bonds_accepted": 0, "angle_from_the_leaving_atom": 113}]}, {"point": "held point 1", "what": "No lower saddle was found for this part, in which Si2–O7 forms and H16 moves from O7 to O8. In its place this is the structure relaxed with Si2–O7 held apart, from which DFT falls to the bonded side when it's let go.", "force_left_on_that_bond_eV_per_ang": 0.01, "free_energy_at_25_C_kJ_per_mol": {"ωB97M-V": 35.5, "PBE0-D3(BJ)": 37.2, "r²SCAN-D4": 33.7, "LC-ωPBE-D3(BJ)": 38.8, "CCSD(T)": 38.4, "ωB97M-V in C-PCM": 39.9}, "energy_without_thermal_terms_by_ωB97M-V_kJ_per_mol": -21.0, "centre": "Si2", "centre's_charge": 2.02, "centre's_neighbours": [{"atoms": "Si2–C5", "group": "CH₂(Si), which leaves", "length_ang": 1.812, "bond_order": 0.83, "charge": -1.16}, {"atoms": "Si2–F1", "group": "F", "length_ang": 1.602, "bond_order": 0.65, "charge": -0.58, "hydrogen_bonds_accepted": 0, "angle_from_the_leaving_atom": 111}, {"atoms": "Si2–F3", "group": "F", "length_ang": 1.597, "bond_order": 0.66, "charge": -0.57, "hydrogen_bonds_accepted": 0, "angle_from_the_leaving_atom": 115}, {"atoms": "Si2–F4", "group": "F", "length_ang": 1.6, "bond_order": 0.65, "charge": -0.56, "hydrogen_bonds_accepted": 0, "angle_from_the_leaving_atom": 115}, {"atoms": "Si2–O7", "group": "OH₂", "length_ang": 3.37, "bond_order": 0, "charge": -0.87, "hydrogen_bonds_accepted": 0, "angle_from_the_leaving_atom": 79}]}, {"point": "intermediate 1", "what": "an adduct", "molecules": "Si₂CH₆OF₃⁻ + 3 H₂O", "free_energy_at_25_C_kJ_per_mol": {"ωB97M-V": -57.3, "PBE0-D3(BJ)": -48.3, "r²SCAN-D4": -51.2, "LC-ωPBE-D3(BJ)": -53.2, "CCSD(T)": -52.6, "ωB97M-V in C-PCM": -60.6}, "energy_without_thermal_terms_by_ωB97M-V_kJ_per_mol": -132.1, "centre": "Si2", "centre's_charge": 1.91, "centre's_neighbours": [{"atoms": "Si2–C5", "group": "CH₂(Si), which leaves", "length_ang": 1.869, "bond_order": 0.74, "charge": -1.13}, {"atoms": "Si2–F1", "group": "F", "length_ang": 1.651, "bond_order": 0.59, "charge": -0.6, "hydrogen_bonds_accepted": 0, "angle_from_the_leaving_atom": 119}, {"atoms": "Si2–F3", "group": "F", "length_ang": 1.73, "bond_order": 0.48, "charge": -0.67, "hydrogen_bonds_accepted": 0, "angle_from_the_leaving_atom": 93}, {"atoms": "Si2–F4", "group": "F", "length_ang": 1.738, "bond_order": 0.46, "charge": -0.64, "hydrogen_bonds_accepted": 1, "angle_from_the_leaving_atom": 93}, {"atoms": "Si2–O10", "group": "OH", "length_ang": 1.688, "bond_order": 0.68, "charge": -0.88, "hydrogen_bonds_accepted": 1, "angle_from_the_leaving_atom": 123}]}, {"point": "saddle 1", "what": "Between the two ends of its descents, Si2–O9 forms, Si2–C5 breaks and H19 moves from O9 to C5.", "unstable_mode_per_cm": "1415i", "that_mode_mostly_changes": ["C5–H19", "O9–H19"], "free_energy_at_25_C_kJ_per_mol": {"ωB97M-V": 80.3, "PBE0-D3(BJ)": 85.0, "r²SCAN-D4": 70.3, "LC-ωPBE-D3(BJ)": 86.4, "CCSD(T)": 93.0, "ωB97M-V in C-PCM": 72.3}, "energy_without_thermal_terms_by_ωB97M-V_kJ_per_mol": 10.2, "centre": "Si2", "centre's_charge": 1.94, "centre's_neighbours": [{"atoms": "Si2–C5", "group": "CH₂(Si), which leaves", "length_ang": 2.264, "bond_order": 0.32, "charge": -1.1}, {"atoms": "Si2–F1", "group": "F", "length_ang": 1.688, "bond_order": 0.51, "charge": -0.65, "hydrogen_bonds_accepted": 0, "angle_from_the_leaving_atom": 88}, {"atoms": "Si2–F3", "group": "F", "length_ang": 1.68, "bond_order": 0.54, "charge": -0.63, "hydrogen_bonds_accepted": 0, "angle_from_the_leaving_atom": 88}, {"atoms": "Si2–F4", "group": "F", "length_ang": 1.692, "bond_order": 0.51, "charge": -0.65, "hydrogen_bonds_accepted": 0, "angle_from_the_leaving_atom": 88}, {"atoms": "Si2–O7", "group": "OH", "length_ang": 1.718, "bond_order": 0.62, "charge": -0.89, "hydrogen_bonds_accepted": 1, "angle_from_the_leaving_atom": 173}, {"atoms": "Si2–O9", "group": "OH₂", "length_ang": 1.863, "bond_order": 0.42, "charge": -0.81, "hydrogen_bonds_accepted": 0, "angle_from_the_leaving_atom": 77}], "other_changing_bonds": [{"atoms": "C5–H19", "length_ang": 1.478, "bond_order": 0.33}, {"atoms": "O9–H19", "length_ang": 1.167, "bond_order": 0.45}]}, {"point": "the products' complex", "molecules": "SiH₂O₂F₃⁻ + SiCH₆ + 2 H₂O", "free_energy_at_25_C_kJ_per_mol": {"ωB97M-V": -147.9, "PBE0-D3(BJ)": -132.0, "r²SCAN-D4": -144.4, "LC-ωPBE-D3(BJ)": -139.8, "CCSD(T)": -145.8, "ωB97M-V in C-PCM": -152.3}, "energy_without_thermal_terms_by_ωB97M-V_kJ_per_mol": -221.2, "centre": "Si2", "centre's_charge": 2.0, "centre's_neighbours": [{"atoms": "Si2–C5", "group": "CH₃(Si), which leaves", "length_ang": 4.169, "bond_order": 0, "charge": -0.88}, {"atoms": "Si2–F1", "group": "F", "length_ang": 1.715, "bond_order": 0.5, "charge": -0.66, "hydrogen_bonds_accepted": 0}, {"atoms": "Si2–F3", "group": "F", "length_ang": 1.643, "bond_order": 0.59, "charge": -0.61, "hydrogen_bonds_accepted": 0}, {"atoms": "Si2–F4", "group": "F", "length_ang": 1.69, "bond_order": 0.51, "charge": -0.66, "hydrogen_bonds_accepted": 0}, {"atoms": "Si2–O7", "group": "OH", "length_ang": 1.675, "bond_order": 0.69, "charge": -0.89, "hydrogen_bonds_accepted": 1}, {"atoms": "Si2–O9", "group": "OH", "length_ang": 1.678, "bond_order": 0.68, "charge": -0.89, "hydrogen_bonds_accepted": 1}], "imaginary_modes_counted_as_real_per_cm": ["10i"]}], "barrier": {"at_25_C_kJ_per_mol": {"ωB97M-V": 137.6, "PBE0-D3(BJ)": 133.3, "r²SCAN-D4": 121.4, "LC-ωPBE-D3(BJ)": 139.6, "CCSD(T)": 145.6, "ωB97M-V in C-PCM": 132.9}, "range_over_the_methods_kJ_per_mol": 24.2, "that_range_as_percent_of_ωB97M-V's_barrier": 18, "by_ωB97M-V_it_runs": "from intermediate 1 to saddle 1", "its_parts_by_ωB97M-V_kJ_per_mol": {"energy_in_a_vacuum": 151.0, "the_continuum": -8.6, "zero_point_energy": -10.3, "thermal_enthalpy": -4.0, "minus_T_times_entropy": 9.6}, "the_same_rise_by_the_structures'_B3LYP-D4_kJ_per_mol": 152.2}, "rates": [{"celsius": 25, "barrier_by_ωB97M-V_kJ_per_mol": 137.6, "log10_of_the_rate_per_second_with_1_mol_per_L_of_etchant": {"ωB97M-V": -11.3, "PBE0-D3(BJ)": -10.6, "r²SCAN-D4": -8.5, "LC-ωPBE-D3(BJ)": -11.7, "CCSD(T)": -12.7, "ωB97M-V in C-PCM": -10.5}, "log10_of_the_dilute_rate_constant_from_the_separate_reactants_by_ωB97M-V_L_per_mol_s": -1.3}, {"celsius": 80, "barrier_by_ωB97M-V_kJ_per_mol": 138.9, "log10_of_the_rate_per_second_with_1_mol_per_L_of_etchant": {"ωB97M-V": -7.7, "PBE0-D3(BJ)": -7.0, "r²SCAN-D4": -5.3, "LC-ωPBE-D3(BJ)": -8.0, "CCSD(T)": -8.9, "ωB97M-V in C-PCM": -7.0}}], "net_reaction": {"about": "That bond's reaction with the neutral reagent, between separate molecules in the continuum with no explicit water, each at 1 mol/L but for water, which is pure. Against eight measured equilibria, ωB97M-V's net reactions are 28 kJ/mol (109%) too favourable for the four in which HF replaces a borate's OH, and 6 (47%) off on average for the rest.", "smiles": "F[Si](F)(F)C[SiH3] + O >> C[SiH3] + O[Si](F)(F)F", "free_energy_at_25_C_kJ_per_mol": {"ωB97M-V": -81.6, "PBE0-D3(BJ)": -76.3, "r²SCAN-D4": -86.6, "LC-ωPBE-D3(BJ)": -75.0, "CCSD(T)": -84.2, "ωB97M-V in C-PCM": -88.9}, "energy_without_thermal_terms_by_ωB97M-V_kJ_per_mol": -67.6}, "other_saddles_or_held_points": {"about": "These are the structures' own B3LYP-D4 energies, with no thermal terms, above the reactants' complex. None is on the paths above.", "list": [{"between": ["intermediate 1", "an adduct"], "is_a_saddle": true, "energy_kJ_per_mol": -56.2, "changing_bonds_ang": ["Si–O 2.58"]}]}, "starts_in_the_search": 8647, "series": ["Si–CH₂SiH₃, with OH or F on the centre, in which what changes is the number of F groups on the centre", "SiF₃ bound to a bridging C, in which what changes is the group that leaves", "SiF–CH₂SiH₃, with F or CH₂SiH₃ on the centre, in which what changes is the number of CH₂SiH₃ groups on the centre", "SiF₃ bound to SiH₃ through a bridge, in which what changes is the bridge", "SiF₃–CH₂SiH₃ with each etchant"], "structures_ang": {"the separate cluster": ["F 0.192 -0.428 2.384", "Si 0.651 -1.024 0.973", "F -0.305 -2.278 0.713", "F 2.100 -1.648 1.229", "C 0.609 0.200 -0.362", "Si -1.062 0.958 -0.806", "H 1.299 1.018 -0.084", "H 1.024 -0.279 -1.268", "H -1.998 -0.102 -1.254", "H -1.639 1.645 0.375", "H -0.871 1.939 -1.900"], "the reactants' complex": ["F -1.894 -1.414 0.030", "Si -1.732 0.121 -0.380", "F -1.697 0.928 1.000", "F -3.128 0.511 -1.057", "C -0.313 0.472 -1.447", "Si -0.070 2.254 -2.021", "O 1.386 -1.118 1.440", "O 1.191 -2.720 -0.617", "O -0.666 -1.780 2.918", "O 1.490 1.492 1.522", "H -0.393 -0.174 -2.340", "H 0.592 0.161 -0.899", "H -1.171 2.644 -2.937", "H -0.062 3.177 -0.861", "H 1.223 2.356 -2.739", "H 2.171 -1.416 1.921", "H 1.269 -2.074 0.165", "H 1.030 -2.158 -1.388", "H 0.133 -1.527 2.339", "H -1.364 -2.002 2.286", "H 0.571 1.789 1.581", "H 1.434 0.476 1.485"], "held point 1": ["F -0.821 -2.026 -2.991", "Si -0.046 -0.860 -2.213", "F 1.058 -0.363 -3.254", "F -1.123 0.318 -2.106", "C 0.609 -1.444 -0.628", "Si -0.614 -2.133 0.635", "O 1.474 1.928 -1.084", "O 0.062 2.051 1.108", "O -2.403 1.759 0.288", "O 1.232 0.306 2.645", "H 1.172 -0.623 -0.157", "H 1.333 -2.246 -0.863", "H -1.427 -3.208 0.012", "H -1.522 -1.068 1.117", "H 0.137 -2.702 1.778", "H 0.943 1.982 -0.217", "H 0.163 2.930 1.502", "H -1.447 1.879 0.615", "H 0.534 -0.120 3.160", "H -2.308 1.266 -0.540", "H 2.243 1.382 -0.870", "H 0.751 0.992 2.064"], "intermediate 1": ["F 3.100 -0.299 -1.572", "Si 1.642 -0.665 -0.889", "F 1.977 -2.340 -1.163", "F 1.457 1.022 -0.515", "C 0.115 -0.700 -1.966", "Si -1.412 -1.342 -1.100", "O -1.838 1.739 1.952", "O 0.451 0.484 2.776", "O -0.747 2.683 -0.456", "O 1.588 -0.955 0.774", "H -0.119 0.305 -2.353", "H 0.290 -1.365 -2.827", "H -1.781 -0.503 0.069", "H -2.580 -1.362 -2.022", "H -1.205 -2.731 -0.610", "H -1.026 1.264 2.263", "H 0.880 -0.009 2.031", "H 1.106 1.142 3.052", "H 0.032 2.096 -0.525", "H -1.184 2.392 0.376", "H 1.705 -1.887 1.010", "H -2.450 1.032 1.695"], "saddle 1": ["F 1.134 -0.705 -0.844", "Si -0.494 -1.060 -0.572", "F -0.616 -1.824 -2.063", "F -2.152 -1.263 -0.296", "C -0.995 0.886 -1.616", "Si -1.168 2.724 -1.341", "O -0.058 -2.423 0.378", "O 1.864 0.553 2.090", "O -0.514 0.183 0.815", "O 2.113 -2.163 1.958", "H -0.213 0.797 -2.387", "H -1.958 0.573 -2.050", "H 0.081 3.308 -0.774", "H -2.268 3.032 -0.384", "H -1.463 3.467 -2.599", "H -0.815 -2.851 0.801", "H 0.377 0.391 1.206", "H 1.300 -2.314 1.404", "H -0.720 0.776 -0.168", "H 2.063 -0.419 2.100", "H 2.562 0.947 1.546", "H 1.938 -2.614 2.797"], "the products' complex": ["F -2.068 1.336 0.666", "Si -0.949 2.012 -0.444", "F -1.927 3.324 -0.591", "F 0.140 2.708 -1.533", "C 0.110 -1.508 1.523", "Si -0.975 -2.631 0.500", "O -1.164 0.730 -1.502", "O 2.650 0.890 -0.040", "O 0.251 2.029 0.729", "O 1.296 -0.571 -2.056", "H 0.811 -2.100 2.132", "H 0.694 -0.840 0.873", "H -0.169 -3.447 -0.446", "H -1.962 -1.855 -0.300", "H -1.745 -3.566 1.365", "H -1.781 0.058 -1.177", "H 3.214 1.587 -0.406", "H -0.027 1.645 1.574", "H 1.835 1.356 0.263", "H 1.850 -0.110 -1.389", "H -0.499 -0.887 2.199", "H 0.414 -0.159 -1.940"]}, "run_times": ["search by a learned potential (OrbMol-v2) plus a model of solvation, 3 runs (11 to 22 atoms): 21 to 1,487 s each on 16 vCPUs (AMD EPYC).", "convergence of saddles, with the descents to their ends, by B3LYP-D4 in C-PCM water, in PySCF, 4 runs (22 atoms): 428 to 918 s each on 8 vCPUs (AMD EPYC).", "relaxation of the lowest candidates by B3LYP-D4 in C-PCM water, in PySCF, 3 runs (22 atoms): 261 to 460 s each on 8 vCPUs (AMD EPYC, Intel Xeon).", "vibrations by B3LYP-D4 in C-PCM water, in PySCF, 5 runs (22 atoms): 393 to 464 s each on 16 vCPUs (AMD EPYC, Intel Xeon).", "relaxation of the lowest candidates by B3LYP-D4 in C-PCM water, in PySCF, 5 runs (3 to 11 atoms): 16 to 108 s each on 4 vCPUs (AMD EPYC, Intel Xeon).", "vibrations by B3LYP-D4 in C-PCM water, in PySCF, 5 runs (3 to 11 atoms): 7 to 190 s each on 4 vCPUs (AMD EPYC, Intel Xeon).", "search by a learned potential (OrbMol-v2) plus a model of solvation, 3 runs (3 to 8 atoms): 10 to 93 s each on 4 vCPUs (AMD EPYC, Intel Xeon).", "def2-TZVPD single points in PySCF, in four functionals in SMD water, and in ωB97M-V also in C-PCM and a vacuum, 10 runs (3 to 22 atoms): 18 to 720 s each on 4 vCPUs (AMD EPYC)."]}